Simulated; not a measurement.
{"formula": "SrZn2", "space_group": "Imma", "property": "orbital make-up of the electronic states", "method": {"name": "r²SCAN, with Löwdin's projections of the states", "program": "our DFT code", "known_error": "In our tests on 61 crystals, our DFT code and VASP agreed within 0.05 eV on a centre and 1 point on a share nine times in ten, but another choice of orbitals often changes a share by 10 to 60% of itself, and typically moves a centre by 0.1 eV, or by 0.3 for an early metal's d and 0.7 for a metal's p."}, "notes": ["Our DFT code projects the states on free atoms' orbitals, made orthogonal by Löwdin's method, and our own script averages over energy, so counts and shares are approximate.", "A shell's centre is the mean energy of the middle 80% of its filled states, over all its element's atoms, and its marks are the means around their 10% and 90% points. Its count includes its share of the bonds, so a formally empty shell has one too.", "In our tests against measurement (in arXiv:1505.05245 and arXiv:2007.11150), r²SCAN put the d states of Zn and Cd 1.6 to 3.2 eV too high.", "Energies are from the Fermi level, and states are counted down to −17 eV. A shell may have gaps between its marks, so its centre is a mean and needn't be a level. Weight in a distant band can pull a mark far out, and the centre too.", "Densities of states are of both spins, and are converged to about 5%, except beside narrow peaks and in dips. Those at the Fermi level are averaged over about 0.1 eV, so beside a steep edge they take in its tail.", "The empty d shell of Sr is projected on for the shares, and not for the counts.", "The d shell of Sr is wide enough to take in part of the neighbours' states, so its weight at the Fermi level can be too high."], "caution": "Some of these results are doubtful; see the notes after them.", "values": {"filled_shells": {"Zn 3d": {"electrons_per_atom": 10.0, "centre_eV": -7.28, "lower_mark_eV": -7.6, "upper_mark_eV": -6.9}}, "states_at_the_fermi_level_per_eV_per_atom": 0.52, "mean_states_per_eV_per_atom_in_ranges_from_the_fermi_level": {"−1.5 to 0 eV": 0.47, "−0.3 to 0 eV": 0.57, "0 to 0.3 eV": 0.53, "0 to 1.5 eV": 0.42}, "shares_at_the_fermi_level_percent": {"Sr 4d": 47, "Zn 3d": 1, "the rest": 53}, "states_at_the_fermi_level_per_eV_per_atom_of_its_element": {"Sr 4d": 0.73, "Zn 3d": 0.005}}, "structure": {"cell": {"a": 4.752, "b": 7.712, "c": 7.639}, "sites": [["Sr", "4e", 0, 0.25, 0.0547], ["Zn", "8h", 0, 0.0702, 0.6625]], "relaxed_in": "r²SCAN", "starting_structure": "a measured one from the Crystallography Open Database"}, "ground_state": {"method": "r²SCAN", "program": "our DFT code", "energy_above_hull_meV_per_atom": 0, "magnetic_order": "none"}, "notes_on_the_results": {"notes": ["Within 1.5 eV of the Fermi level the density of states, per eV and atom and averaged over about 0.1 eV, is highest (0.67) at +0.50 eV. It stays above half of that from −1.13 to +0.93 eV. Within 1.5 eV of the Fermi level it is lowest (0.20) at +1.30 eV.", "The rest of the states lies in shells that aren't named, such as most elements' outer s, or in no orbital, as between the atoms. At the Fermi level it is so large that the named shells are a poor description. Most metals' empty p shells aren't projected on, so their neighbours' counts and shares take in part of that weight."]}, "run_times": {"this_property": ["Our DFT code, r²SCAN single point with density of states, 2 runs (6 atoms, 9×9×9 k-mesh, 16×16×16 k-mesh for the density of states): 16 to 29 s each on 16 vCPUs (AMD EPYC).", "Of these, the runs added for the analysis of the shells used 4.3 vCPU-minutes.", "Of these, the runs added for the analysis of the Fermi level used 7.7 vCPU-minutes."]}}